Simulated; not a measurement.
{"formula": "Ca6N3Br2F", "space_group": "P-3m1", "property": "effective masses", "method": {"name": "r²SCAN without spin–orbit coupling or phonons, as the bare bands' conductivity masses, averaged over each edge's carriers at 300 K", "program": "The DFT code and BoltzTraP2 26.3.1", "known_error": "We have no test on bands as narrow as its holes', whose masses depend strongly on the functional, and whose real carriers often hop as small polarons, while in our tests the electrons' masses of 12 semiconductors were 8% off HSE06's."}, "notes": ["A carrier's mass is the harmonic mean over directions.", "The distance to the next band is the least at one k-point, among the states within 0.1 eV of the edge.", "The remaining notes are on the crystal's structure and ground state.", "The gap in r²SCAN is typically 20 to 30% too narrow, by our tests."], "caution": "Some of these results are doubtful; see the notes after them.", "values": {"electron_mass_mₑ": 0.71, "electron_masses_by_direction_mₑ": {"in the ab plane": 0.59, "along c": 1.2}, "electron_density_of_states_mass_mₑ": 0.65, "effective_density_of_conduction_states_at_300_K_per_cm3": 1.3e+19, "conduction_bottom_at": "Γ", "distance_to_the_next_conduction_band_eV": 0.97, "hole_mass_mₑ": 6.2, "hole_masses_by_direction_mₑ": {"in the ab plane": 4.3, "along c": 48}, "hole_density_of_states_mass_mₑ": 24, "effective_density_of_valence_states_at_300_K_per_cm3": 2.9e+21, "valence_top_at": "M", "distance_to_the_next_valence_band_eV": 0.0}, "structure": {"cell": {"a": 3.646, "c": 19.391}, "sites": [["Ca", "2c", 0, 0, 0.2934], ["Ca", "2d", "1/3", "2/3", 0.0631], ["Ca", "2d", "1/3", "2/3", 0.5806], ["N", "1a", 0, 0, 0], ["N", "2d", "1/3", "2/3", 0.3564], ["Br", "2d", "1/3", "2/3", 0.8218], ["F", "1b", 0, 0, 0.5]], "relaxed_in": "r²SCAN", "starting_structure": "a calculated one, made by putting other elements into a structure from the Materials Project or the Crystallography Open Database and relaxing it with the learned potential PET-OMat"}, "ground_state": {"method": "r²SCAN", "program": "dft", "energy_above_hull_meV_per_atom": 10, "magnetic_order": "none"}, "notes_on_the_results": {"notes": ["HSE06 puts the valence top at Γ, so the holes' masses may differ from these."]}, "run_times": {"this_property": ["r²SCAN single point with band energies, 2 runs (12 atoms, 98 k-points): 14 s (bands at 34 k-points) and 24 s (bands at 38 k-points) on 4 vCPUs (Intel Xeon).", "r²SCAN single point with band energies, 4 runs (12 atoms, 98 k-points): from 8 s to 23 s (both of those: bands at 320 k-points) on 16 vCPUs (Intel Xeon), summing to 57 s.", "BoltzTraP2, band interpolation and Boltzmann transport (12 atoms, 8 bands, 437 irreducible k-points): 19 s on 4 vCPUs (Intel Xeon).", "Together these used 19 vCPU-minutes."]}}